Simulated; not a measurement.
{"formula": "MgVPd6", "space_group": "P4/mmm", "property": "Bader charges", "method": {"name": "r²SCAN, with Bader's analysis of the density", "program": "our DFT code", "known_error": "In our tests on over 100 crystals, our DFT code's and VASP's mean charges of an element differed by 0.01 e in the median, and by about 0.3 e at most, in perchlorates, where our DFT code's match a calculation with all the electrons."}, "notes": ["Sites are numbered by element in the order of the structure's list, and are given only where an element's atoms differ by 0.05 e or more.", "A Bader charge is not an oxidation state: in a salt it's usually smaller, and in an alloy it also counts how the atoms share the space.", "Our own script averages the atoms' charges, and gives any maximum of the density on a bond between two like atoms of a non-metal or metalloid to those atoms.", "Electrons between the atoms, as in an electride, count as an atom's unless the density has a maximum there.", "The remaining notes are on the crystal's structure and ground state.", "r²SCAN can give a metal moments that are too large, or that the real one lacks, and can choose the wrong order."], "values": {"mean_charges_e": {"Mg": 1.61, "V": 1.32, "Pd": -0.49}, "charges_of_unlike_sites_e": {"Pd1": -0.61, "Pd2": -0.37, "Pd3": -0.48}, "mean_basin_volumes_Å3": {"Mg": 5.4, "V": 9.9, "Pd": 17.2}}, "structure": {"cell": {"a": 3.896, "c": 7.802}, "sites": [["Mg", "1a", 0, 0, 0], ["V", "1b", 0, 0, 0.5], ["Pd", "1c", 0.5, 0.5, 0], ["Pd", "1d", 0.5, 0.5, 0.5], ["Pd", "4i", 0, 0.5, 0.259]], "relaxed_in": "r²SCAN", "starting_structure": "a calculated one from the Alexandria database"}, "ground_state": {"method": "r²SCAN", "program": "our DFT code", "energy_above_hull_meV_per_atom": 0, "magnetic_order": "antiferromagnetic"}, "run_times": {"this_property": ["Our DFT code, r²SCAN single point with Bader charges (16 atoms, 392 k-points, spin-polarised): 73 s on 16 vCPUs (AMD EPYC)."]}}